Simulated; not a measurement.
{"formula": "EuGe2", "space_group": "Cmmm", "property": "magnetic ground state among collinear orders", "method": {"name": "r²SCAN", "program": "dft", "known_error": "On compounds whose moments are Eu's in our tests, it told rightly whether a magnet has a net moment or is an antiferromagnet in 40 of 65, gave a net moment to 25 of the 51 antiferromagnets, and gave moments to all 6 that have no magnetic order. Its competing phases and elements may have used one too. Put on one zero, their energies agreed within 0.13 meV per atom in nine of ten, but about one magnetic run in fifty ended in another state."}, "notes": ["The moments are spins alone, and a site's is that within a sphere whose radius is about 0.4 of its atom's shortest bond.", "r²SCAN puts Eu's filled 4f levels too high, which narrows the gap of a compound of divalent Eu or closes it, and its volume can be 5% too small.", "r²SCAN can choose the wrong magnetic order in a metal."], "caution": "Some of these results are doubtful; see the notes after them.", "structure": {"cell": {"a": 4.565, "b": 7.216, "c": 4.297}, "sites": [["Eu", "2a", 0, 0, 0], ["Ge", "4j", 0, 0.3275, 0.5]], "relaxed_in": "r²SCAN", "starting_structure": "a calculated one from the Materials Project"}, "values": {"magnetic_order": "antiferromagnetic", "kind_of_order_is_decided_in_this_method": true, "net_moment_μB_per_formula_unit": 0.0, "site_moments_μB": {"Eu": [6.79, -6.79]}, "list_of_orders": [{"order": "the ground state's order (spins opposed in none of the Eu–Eu pairs at 4.27 Å and 2/3 at 4.37 Å)", "energy_meV_per_magnetic_atom": -11.4}, {"order": "spins opposed in all of the Eu–Eu pairs at 4.27 Å and 2/3 at 4.37 Å", "energy_meV_per_magnetic_atom": -7.4}, {"order": "spins opposed in all of the Eu–Eu pairs at 4.27 Å and none at 4.37 Å", "energy_meV_per_magnetic_atom": -4.4}, {"order": "parallel spins", "energy_meV_per_magnetic_atom": 0}]}, "ground_state": {"method": "r²SCAN", "program": "dft", "energy_above_hull_meV_per_atom": 54}, "notes_on_the_results": {"notes": ["By their coarse meshes of k-points, the list's energies can be several meV off.", "The crystal's relaxation began in space group P-3m1 with 3 atoms in the primitive cell, and didn't keep that symmetry.", "The crystal lies 54 meV per atom above another structure of this formula, one from the Materials Project in space group P-3m1.", "Spins are opposed in all of the Eu–Eu pairs at 4.27 Å and in none at 4.30 Å. The spins form alternating (010) layers, 3.6 Å apart.", "This is the lowest state found from four collinear starts. The list's distances and energies, per Eu, are from rougher runs with fewer k-points, on the structure to which parallel spins first relaxed. With the two compared states relaxed and with the full k-points, this state lies 13.2 meV per Eu below parallel spins.", "Parallel spins gain 7.2 meV per Eu by a distortion that changes the crystal's symmetry, to which an opposed order led, and the comparison allows for that."]}}